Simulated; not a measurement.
{"formula": "HgCdS2", "space_group": "P2_1/m", "property": "one free layer's structure and bands, and the energy to peel it off the crystal", "method": {"name": "r²SCAN+rVV10, with HSE06 for the gap that is marked so", "program": "dft", "known_error": "In our tests its exfoliation energies lay within the wide scatter of measurements for three crystals and 35% under the one measurement for a fourth, the gaps of 11 monolayers were on average a fifth narrower than tunnelling spectra give on a substrate (which itself narrows them), and the ionisation energies of three dichalcogenides were within 0.15 eV of the usual values on a substrate, so that with the narrow gaps their affinities came out 0.4 to 0.6 eV too large, while wide-gap BN's ionisation energy was 1.5 eV too small. Those tests were all without HSE06."}, "notes": ["The layer's other figures leave out spin–orbit coupling.", "The layer was relaxed with about 14 Å of vacuum between its images, keeping its symmetry, and wasn't tested for distortions or unstable vibrations. Its cell is converged to about 0.3% by its stress, with any steps made between relaxations in fixed cells.", "The space group and the ground state are the bulk crystal's, as are the sizes of the errors in the later notes, though their warnings about the method hold for the layer too.", "The remaining notes are on the crystal's structure and ground state.", "Without spin–orbit coupling, a narrow gap in r²SCAN+rVV10 of a compound of Sb, Te, Hg or Tl can be too wide as well as too narrow."], "caution": "Some of these results are doubtful; see the notes after them.", "values": {"exfoliation_energy_meV_per_Å2": 32.6, "exfoliation_energy_meV_per_atom": 102, "layer_band_gap_eV": 1.49, "layer_gap_is_direct": true, "layer_valence_top_at": "Γ", "layer_conduction_bottom_at": "Γ", "layer_band_gap_hse06_eV": 2.07, "layer_band_gap_with_spin_orbit_eV": 1.49, "layer_ionisation_energy_eV": 5.92, "layer_electron_affinity_eV": 4.43, "layer_magnetic_order": "none", "layer_thickness_between_outermost_nuclei_Å": 6.54, "layer_strain_when_freed_percent": {"least": -0.3, "greatest": 2.6}, "layer_spacing_in_the_crystal_Å": 7.76, "shortest_contact_between_layers_Å": 3.18}, "structure": {"free_layer": {"layer_group_in_its_standard_setting": "p2_1/m11", "cell": {"a": 4.089, "b": 6.247, "gamma": 90.0}, "columns": ["element", "x", "y", "height_Å"], "atoms": [["Hg", 0.75, 0.9794, -2.37], ["Hg", 0.25, 0.0206, 2.37], ["Cd", 0.25, 0.5247, -1.542], ["Cd", 0.75, 0.4753, 1.542], ["S", 0.25, 0.8065, -3.269], ["S", 0.75, 0.3051, -0.971], ["S", 0.25, 0.6949, 0.971], ["S", 0.75, 0.1935, 3.269]], "relaxed_in": "r²SCAN+rVV10"}, "bulk_crystal": {"cell": {"a": 6.265, "b": 3.986, "c": 7.784, "beta": 94.04}, "sites": [["Hg", "2e", -0.0606, 0.25, 0.2155], ["Cd", "2e", 0.5455, 0.25, 0.7134], ["S", "2e", 0.2573, 0.25, 0.9148], ["S", "2e", 0.2679, 0.25, 0.406]], "relaxed_in": "r²SCAN+rVV10", "starting_structure": "a calculated one from the Alexandria database"}}, "ground_state": {"method": "r²SCAN+rVV10", "program": "dft", "energy_above_hull_meV_per_atom": 104, "magnetic_order": "none"}, "notes_on_the_results": {"notes": ["Where the edges lie is less sure than the gap, since other valleys may come close.", "In HSE06, by the DFT code, at the same positions and without spin–orbit coupling, the layer's gap is 2.07 eV, direct or nearly so. The crystal's gap in HSE06 is 1.43 eV.", "In the DFT code's r²SCAN+rVV10, the layer's gap is 1.49 eV with spin–orbit coupling and 1.49 eV without.", "The shortest contact between the crystal's layers is Hg–S, which may be partly a chemical bond, unlike those in the van der Waals crystals of our tests.", "The remaining notes are on the crystal's structure and ground state.", "The crystal's relaxation moved far from the starting structure.", "Another structure of this formula, one built by analogy in space group P-4m2, lies 78 meV per atom below the crystal."]}, "run_times": {"this_property": ["r²SCAN+rVV10 single point, 17 runs (8 atoms): from 8 s (24 k-points, cell with vacuum) to 30 s (200 k-points) on 4 vCPUs (AMD EPYC), summing to 4.7 min.", "r²SCAN+rVV10 single point, 49 runs (8 atoms, 200 k-points): 8 to 18 s each on 16 vCPUs, summing to 8.7 min.", "r²SCAN+rVV10 relaxation in a fixed cell, 5 runs (8 atoms, 40 k-points, cell with vacuum): from 8 s (4 steps) to 13 s (6 steps) on 16 vCPUs (AMD EPYC), summing to 52 s.", "r²SCAN+rVV10 single point with band energies, 2 runs (8 atoms, bands at 53 k-points): 7 s (24 k-points, cell with vacuum) and 10 s (18 k-points) on 16 vCPUs (AMD EPYC).", "r²SCAN+rVV10 single point with band energies, 2 runs (8 atoms, bands at 10 k-points): 10 s (18 k-points) and 12 s (24 k-points, cell with vacuum) on 4 vCPUs (AMD EPYC).", "HSE06 single point (8 atoms, 30 k-points): 26 s on 32 vCPUs (Intel Xeon).", "HSE06 single point with band energies (8 atoms, 80 k-points, bands at 1 k-point): 16 s on 16 vCPUs (AMD EPYC).", "r²SCAN+rVV10+SOC single point with band energies (8 atoms, 18 k-points, bands at 11 k-points, cell with vacuum): 10 s on 16 vCPUs (AMD EPYC).", "Together these used 3.3 vCPU-hours."]}}